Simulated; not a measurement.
{"formula": "Ba7Pt2Au2In", "space_group": "I4/mmm", "property": "a calculation that gave no result", "of": {"calculation": "a Mössbauer calculation", "settings": {"element": "Au"}}, "method": {"name": "a Mössbauer calculation, for the crystal as relaxed in r²SCAN", "program": "dft"}, "notes": ["The remaining notes are on the crystal's structure and ground state.", "r²SCAN can give a metal moments that are too large, or that the real one lacks, and can choose the wrong order."], "structure": {"cell": {"a": 6.377, "c": 24.999}, "sites": [["Ba", "2a", 0, 0, 0], ["Ba", "4e", 0, 0, 0.2414], ["Ba", "8g", 0, 0.5, 0.1119], ["Pt", "4e", 0, 0, 0.1186], ["Au", "4d", 0, 0.5, 0.25], ["In", "2b", 0, 0, 0.5]], "relaxed_in": "r²SCAN", "starting_structure": "a calculated one from the Alexandria database"}, "ground_state": {"method": "r²SCAN", "program": "dft", "energy_above_hull_meV_per_atom": 87, "magnetic_order": "antiferromagnetic"}, "notes_on_the_results": {"notes": ["The electrons settled in another state when they were calculated again.", "The remaining notes are on the crystal's structure and ground state.", "The crystal's relaxation began in space group Imm2 with 12 atoms in the primitive cell, and ended within 0.03 Å of the higher symmetry of space group I4/mmm."]}, "run_times": {"this_calculation": ["r²SCAN single point with electric field gradients (24 atoms, 196 k-points, spin-polarised, 800 eV cutoff): 21 min on 32 vCPUs (Intel Xeon).", "r²SCAN single point with electric field gradients, 2 runs (24 atoms, 98 k-points, spin-polarised, 800 eV cutoff): 26 to 61 min each on 16 vCPUs (AMD EPYC).", "Together these used 34 vCPU-hours."]}}